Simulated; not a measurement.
{"formula": "PrFeSi2", "space_group": "Cmcm", "property": "magnetic moments under pressure", "method": {"name": "r²SCAN, from cells of slightly less and more volume with the shape and atoms relaxed, at 0 K", "program": "our DFT code", "known_error": "In our tests of r²SCAN on three strongly magnetic metals, the net moment's fall with pressure was within 12% of the measured one in two of them, but three times too small in YFe₂, and in 29 crystals whose d ln m/d ln V was 1 or more, another meta-GGA found no magnetic order in half, and typically differed by a factor of two in the rest; none of those tests used our PAW files with 4f in the core."}, "notes": ["The remaining notes are on the crystal's structure and ground state.", "Pr is calculated as trivalent, with its 4f electrons held in the core, so their moment and levels are left out. Its PAW file is pslibrary's, regenerated with an added f projector that was set by agreement with VASP.", "r²SCAN can give a metal moments that are too large, or that the real one lacks, and can choose the wrong order."], "caution": "The crystal's structure or ground state is in some doubt; see the notes after the results.", "values": {"log_moment_slope_with_log_volume": 1.36, "hydrostatic_bulk_modulus_GPa": 101}, "structure": {"cell": {"a": 4.156, "b": 17.133, "c": 4.057}, "sites": [["Pr", "4c", 0, 0.1042, 0.25], ["Fe", "4c", 0, 0.7496, 0.25], ["Si", "4c", 0, 0.3172, 0.25], ["Si", "4c", 0, 0.4632, 0.25]], "relaxed_in": "r²SCAN", "starting_structure": "a measured one from the Crystallography Open Database"}, "ground_state": {"method": "r²SCAN", "program": "our DFT code", "energy_above_hull_meV_per_atom": 0, "magnetic_order_without_4f_moments": "antiferromagnetic"}, "notes_on_the_results": {"notes": ["With 2% less and more volume (steps of 0.02 in ln V), and the shape and atoms relaxed, in the same magnetic order, the pressure changes by +2.12 and −1.94 GPa, which is a bulk modulus of 101 GPa. Each 1% of volume changes a by 0.36%, b by 0.32% and c by 0.32%.", "The integral of the spin density's size, which is 0.67 μB per atom, changes by −2.82% when squeezed and by +2.61% when stretched, so d ln m/d ln V is 1.36.", "The remaining notes are on the crystal's structure and ground state.", "In its magnetic order, a distortion strains the crystal by up to 0.8%, which is averaged out in the structure that is given."]}, "run_times": {"this_property": ["Our DFT code, r²SCAN relaxation in a fixed cell, 9 runs (16 atoms, 350 k-points, spin-polarised): from 97 s (2 steps) to 3.5 min (5 steps) on 16 vCPUs (AMD EPYC), summing to 22 min."]}}